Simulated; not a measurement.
{"material": "amorphous SiO₂/largely crystalline HfO₂ with an oxide layer of 75% Al and 25% Ge", "family": "dipole layers between amorphous silica and largely crystalline hafnia", "design": {"dopant": "Ge", "codopant": "Al", "share": 75}, "added_cations_1e14_per_cm2": {"Al": 5.44, "Ge": 1.81}, "method": "Learned potentials made this structure. NEP89 quenched the two films, and PET-MAD relaxed them, and then, with every mass set to 25 u, melted the middle of the stack at 5000 K, held it at 3200 K for 4.5 ps, cooled it to 1400 K in 9 ps and then to 100 K, and relaxed it. r²SCAN at 500 eV (PAW, Γ point, dipole correction) then relaxed it for up to 12 steps, towards 0.12 eV/Å. Atoms tagged 0 stayed where the potentials put them, and those tagged 2 moved as one body. The undoped stacks' and crystalline oxides' values were calculated beforehand in the DFT code, with the same PAW files. A threshold shift is the vacuum step of a blank, which is the same stack with a layer of HfO₂, less this stack's.", "check_against_measurements": "This method missed its check: for six elements, differences between mean shifts were 0.32 V off, where 0.25 was allowed and predicting no change gives 0.44. That supports a large change's direction, and not its size. The other quantities are unchecked. Measured with Al alone, in other stacks: +40 mV for each 10¹⁴/cm² (Suarez-Segovia et al., IEEE Electron Device Letters), and +0.12 V for 0.56 nm of its oxide (Zheng et al., IEEE Transactions on Electron Devices, 2022). No measured shift was compared for Ge.", "limits": "There is no silicon channel, gate metal or fixed charge, and the layer was put at the interface by hand. The potentials have no explicit long-range electrostatics. PET-MAD's energies favour large dipoles more than r²SCAN's do, so it probably exaggerates differences between layers. The slab's free faces can set its gap. The melt's height is fixed by an assumed volume for each oxide, which the added thickness mostly repeats.", "note": "This is one small glass. Its step scatters from glass to glass by 0.6 to 1.2 V, depending on the layer, so only the mean of many is a prediction. A state's shares are as the DFT code divides it among the atoms, and another division would give other shares.", "zero_of_the_shifts": "The blank only adds HfO₂ to HfO₂, which should shift nothing, yet its vacuum step lies 0.26 ± 0.05 V from that of the stack with no layer, for an unknown cause. So the zero of these shifts is unsure by about that much, and those from the blank were mostly more negative than the measured ones.", "threshold_shift_of_all_cells_V": {"mean": 0.224, "standard_error": 0.083, "cells": 125, "mean_from_the_stack_with_no_layer": 0.476}, "r2SCAN": {"vacuum_step_hafnia_less_silica_eV": -1.936, "slab_gap_eV": 4.145, "highest_filled_state_shares": {"Si": 0.0, "O": 0.93, "Hf": 0.06, "Al": 0.01, "Ge": 0.0}, "lowest_empty_state_shares": {"Si": 0.02, "O": 0.5, "Hf": 0.41, "Al": 0.03, "Ge": 0.05}, "threshold_shift_V": 0.331, "largest_force_left_eV_per_angstrom": 0.057, "dopants": {"Al": {"effective_coordination_number": 4.15, "oxygen_bond_angstrom": 1.791, "share_of_its_oxygens_on_Si": 0.3, "share_of_its_oxygens_on_Hf": 0.52}, "Ge": {"effective_coordination_number": 3.94, "oxygen_bond_angstrom": 1.756, "share_of_its_oxygens_on_Si": 0.14, "share_of_its_oxygens_on_Hf": 0.29}}, "Si_O_Si_bridges": 41, "oxygens_on_one_Si": 13, "O_O_bonds": 0}, "structure_from_the_learned_potentials": {"cell_angstrom": [10.5, 10.5, 29.0], "elements": "Si Si O O Si O O Si O Si Si Si O O O O Si Si O O O O Si O O O O O Si O Si O O O O O Si O Si O Si O O O O O O O O O Si O Si Si Si Si O Si O O O O O Si Si O O O O O O Si O Hf O Hf O O O O O O O O O Hf O Hf Hf O O O O O O Hf Hf O Hf Hf O O O O O O Hf Hf O Hf Hf Hf O O Hf O Hf O O Hf O Hf O O Hf Hf O Hf O O O O O O Hf O O O O Hf O Hf O O Al O Al O Al O O Al O O O Ge O O O O O Al Ge O Al", "tags": "011000010001101000101101010110100101011010111000000101110001111011010101222121111121211212211212111121122221112122212222222212112221112211221111111111111111111111111", "positions_angstrom": [[4.136, 7.156, 6.488], [6.577, 1.851, 11.538], [5.489, 2.28, 10.362], [8.192, 3.64, 8.806], [0.783, 10.255, 6.14], [3.46, 0.611, 9.172], [5.888, 6.121, 8.707], [2.558, 6.82, 11.038], [10.328, 5.417, 8.085], [1.398, 2.364, 6.634], [1.23, 7.497, 6.059], [7.02, 9.814, 14.928], [7.851, 2.871, 11.27], [1.045, 3.868, 6.21], [2.889, 2.846, 10.284], [9.166, 0.664, 9.005], [3.33, 0.616, 7.565], [4.938, 7.411, 9.104], [2.541, 5.443, 11.877], [4.761, 0.127, 7.026], [3.285, 3.292, 13.268], [7.394, 0.426, 19.689], [5.347, 4.935, 7.685], [2.967, 0.94, 12.015], [4.253, 4.158, 8.594], [9.749, 5.442, 18.116], [7.31, 9.97, 7.241], [8.781, 5.359, 10.822], [8.806, 7.02, 10.909], [4.71, 5.647, 6.369], [8.748, 3.806, 10.306], [0.608, 2.029, 8.015], [0.932, 1.259, 5.505], [1.059, 0.819, 10.266], [3.703, 7.352, 8.047], [1.407, 6.563, 9.949], [5.804, 9.42, 7.31], [4.766, 4.459, 11.33], [1.469, 8.71, 15.536], [8.168, 1.87, 6.86], [10.438, 1.62, 9.421], [9.794, 10.191, 6.736], [6.754, 0.261, 11.425], [4.368, 5.702, 13.708], [1.977, 7.914, 12.125], [0.265, 6.257, 5.616], [1.03, 7.616, 7.689], [5.348, 8.243, 6.241], [2.071, 10.156, 7.158], [5.714, 8.797, 8.813], [7.937, 3.423, 7.233], [10.156, 2.988, 10.263], [8.584, 0.428, 7.484], [2.618, 1.247, 10.449], [4.386, 3.459, 10.094], [0.622, 7.693, 13.01], [6.418, 3.913, 7.056], [10.377, 4.962, 6.523], [2.784, 7.264, 5.631], [4.038, 7.254, 10.483], [9.808, 7.547, 12.101], [9.22, 4.117, 13.53], [0.71, 6.295, 13.853], [0.256, 6.779, 8.854], [3.764, 4.68, 12.607], [7.437, 7.788, 11.132], [2.973, 2.084, 6.935], [9.478, 7.491, 9.498], [0.846, 8.879, 5.289], [3.373, 1.032, 14.649], [8.918, 4.305, 6.278], [2.654, 1.792, 13.406], [3.542, 0.314, 23.647], [10.162, 7.312, 22.183], [6.028, 2.062, 21.883], [8.448, 5.508, 19.596], [6.026, 5.561, 21.89], [4.659, 7.338, 20.017], [6.795, 4.269, 15.111], [9.441, 1.572, 17.73], [0.267, 4.07, 15.57], [5.136, 0.615, 17.236], [0.777, 9.06, 21.891], [6.036, 7.039, 15.869], [0.774, 5.563, 21.897], [0.496, 0.358, 18.236], [4.569, 5.571, 18.096], [2.249, 2.063, 23.275], [5.691, 3.82, 18.363], [8.79, 3.811, 23.652], [8.751, 2.067, 21.688], [3.064, 8.5, 15.099], [9.93, 0.392, 20.017], [3.504, 2.069, 21.691], [6.8, 9.074, 18.243], [10.162, 3.812, 22.18], [3.201, 5.562, 19.592], [7.059, 5.497, 17.689], [0.479, 7.026, 18.279], [8.463, 2.115, 19.534], [6.027, 9.061, 21.888], [2.07, 7.462, 19.528], [9.896, 3.707, 19.968], [3.502, 9.06, 21.695], [3.54, 3.812, 23.65], [8.748, 5.561, 21.695], [2.248, 5.561, 23.28], [3.353, 9.019, 19.604], [4.175, 8.678, 17.803], [8.46, 9.01, 19.562], [2.248, 9.06, 23.278], [3.846, 10.319, 16.102], [8.79, 0.314, 23.642], [8.789, 7.312, 23.653], [7.497, 9.06, 23.276], [9.813, 7.258, 20.052], [10.165, 0.312, 22.175], [6.349, 3.811, 23.701], [3.499, 5.561, 21.693], [7.499, 2.063, 23.272], [3.539, 7.311, 23.648], [4.915, 0.312, 22.177], [6.352, 0.314, 23.701], [1.099, 3.81, 23.707], [5.754, 7.309, 18.224], [7.497, 5.56, 23.278], [7.101, 2.406, 17.723], [4.696, 7.55, 14.283], [1.102, 0.313, 23.701], [1.099, 7.314, 23.711], [6.349, 7.312, 23.704], [2.111, 3.852, 20.093], [7.766, 10.491, 16.107], [4.702, 0.228, 19.954], [4.911, 3.812, 22.176], [8.751, 9.058, 21.693], [4.653, 3.873, 20.104], [1.701, 5.349, 18.226], [0.777, 2.064, 21.888], [4.912, 7.31, 22.177], [1.315, 2.287, 18.334], [3.081, 2.157, 19.531], [7.319, 7.182, 19.624], [8.763, 6.361, 15.38], [0.783, 3.934, 18.818], [0.951, 7.5, 16.421], [5.96, 0.099, 18.662], [2.2, 0.15, 19.321], [10.297, 2.809, 14.426], [5.478, 9.492, 15.126], [6.411, 2.284, 13.117], [8.153, 1.626, 16.545], [4.086, 2.739, 17.979], [8.692, 2.184, 14.967], [5.321, 8.383, 12.729], [10.017, 5.349, 14.664], [1.64, 10.06, 16.509], [9.946, 9.019, 18.176], [0.616, 8.87, 14.156], [1.054, 1.923, 13.694], [7.291, 3.827, 19.778], [7.614, 3.258, 13.926], [7.221, 5.716, 15.919], [7.692, 9.369, 13.607], [6.775, 9.124, 12.05]]}, "structure_after_r2SCAN": {"cell_angstrom": [10.5, 10.5, 29.0], "elements": "Si Si O O Si O O Si O Si Si Si O O O O Si Si O O O O Si O O O O O Si O Si O O O O O Si O Si O Si O O O O O O O O O Si O Si Si Si Si O Si O O O O O Si Si O O O O O O Si O Hf O Hf O O O O O O O O O Hf O Hf Hf O O O O O O Hf Hf O Hf Hf O O O O O O Hf Hf O Hf Hf Hf O O Hf O Hf O O Hf O Hf O O Hf Hf O Hf O O O O O O Hf O O O O Hf O Hf O O Al O Al O Al O O Al O O O Ge O O O O O Al Ge O Al", "tags": "011000010001101000101101010110100101011010111000000101110001111011010101222121111121211212211212111121122221112122212222222212112221112211221111111111111111111111111", "positions_angstrom": [[4.136, 7.156, 6.488], [6.553, 1.773, 11.447], [5.526, 2.273, 10.261], [8.192, 3.64, 8.806], [0.783, 10.255, 6.14], [3.46, 0.611, 9.172], [5.888, 6.121, 8.707], [2.558, 6.797, 10.984], [10.328, 5.417, 8.085], [1.398, 2.364, 6.634], [1.23, 7.497, 6.059], [7.061, 9.824, 14.689], [7.797, 2.977, 11.392], [1.045, 3.868, 6.21], [2.902, 2.843, 10.277], [9.166, 0.664, 9.005], [3.33, 0.616, 7.565], [4.938, 7.411, 9.104], [2.579, 5.43, 11.829], [4.761, 0.127, 7.026], [3.328, 3.295, 13.209], [7.47, 0.353, 19.422], [5.347, 4.935, 7.685], [3.07, 0.913, 11.959], [4.253, 4.158, 8.594], [9.908, 5.276, 17.892], [7.31, 9.97, 7.241], [8.786, 5.364, 10.775], [8.784, 7.016, 10.839], [4.71, 5.647, 6.369], [8.741, 3.813, 10.307], [0.608, 2.029, 8.015], [0.932, 1.259, 5.505], [1.068, 0.821, 10.27], [3.703, 7.352, 8.047], [1.4, 6.489, 9.922], [5.804, 9.42, 7.31], [4.819, 4.427, 11.294], [1.525, 8.697, 15.327], [8.168, 1.87, 6.86], [10.443, 1.604, 9.418], [9.794, 10.191, 6.736], [6.824, 0.225, 11.167], [4.431, 5.706, 13.624], [1.95, 7.938, 11.992], [0.265, 6.257, 5.616], [1.03, 7.616, 7.689], [5.348, 8.243, 6.241], [2.071, 10.156, 7.158], [5.714, 8.797, 8.813], [7.937, 3.423, 7.233], [10.106, 2.937, 10.298], [8.584, 0.428, 7.484], [2.63, 1.243, 10.432], [4.398, 3.444, 10.065], [0.605, 7.703, 12.881], [6.418, 3.913, 7.056], [10.377, 4.962, 6.523], [2.784, 7.264, 5.631], [4.039, 7.234, 10.462], [9.751, 7.554, 12.04], [9.396, 4.096, 13.28], [0.787, 6.3, 13.689], [0.256, 6.779, 8.854], [3.807, 4.678, 12.554], [7.38, 7.72, 11.003], [2.973, 2.084, 6.935], [9.478, 7.516, 9.456], [0.846, 8.879, 5.289], [3.463, 1.054, 14.56], [8.918, 4.305, 6.278], [2.732, 1.786, 13.325], [3.587, 0.212, 23.354], [10.207, 7.21, 21.891], [6.073, 1.96, 21.591], [8.508, 5.392, 19.307], [6.071, 5.459, 21.598], [4.724, 7.253, 19.723], [6.909, 4.281, 14.637], [9.5, 1.506, 17.438], [0.335, 4.03, 15.392], [5.227, 0.572, 17.056], [0.822, 8.958, 21.598], [6.135, 7.003, 15.618], [0.82, 5.461, 21.604], [0.558, 0.311, 17.967], [4.671, 5.493, 17.815], [2.294, 1.961, 22.983], [5.733, 3.728, 18.058], [8.836, 3.709, 23.359], [8.796, 1.965, 21.395], [3.101, 8.504, 14.866], [9.993, 0.294, 19.734], [3.549, 1.967, 21.399], [6.896, 8.986, 17.974], [10.207, 3.71, 21.888], [3.274, 5.494, 19.291], [7.156, 5.369, 17.353], [0.576, 6.952, 18.024], [8.517, 2.047, 19.238], [6.072, 8.959, 21.596], [2.134, 7.394, 19.263], [9.941, 3.594, 19.695], [3.548, 8.958, 21.402], [3.585, 3.71, 23.357], [8.794, 5.459, 21.402], [2.293, 5.459, 22.988], [3.429, 8.951, 19.323], [4.256, 8.602, 17.519], [8.547, 8.922, 19.272], [2.293, 8.958, 22.986], [3.921, 10.29, 15.946], [8.836, 0.212, 23.349], [8.834, 7.21, 23.361], [7.542, 8.958, 22.984], [9.862, 7.163, 19.758], [10.21, 0.21, 21.882], [6.394, 3.709, 23.409], [3.544, 5.459, 21.401], [7.544, 1.961, 22.979], [3.584, 7.209, 23.356], [4.96, 0.21, 21.884], [6.397, 0.212, 23.409], [1.144, 3.708, 23.415], [5.845, 7.222, 17.92], [7.542, 5.458, 22.986], [7.187, 2.395, 17.404], [4.742, 7.573, 14.103], [1.147, 0.211, 23.409], [1.144, 7.212, 23.418], [6.394, 7.21, 23.411], [2.124, 3.825, 19.788], [7.834, 10.474, 15.86], [4.799, 0.071, 19.707], [4.956, 3.71, 21.884], [8.796, 8.956, 21.401], [4.684, 3.764, 19.809], [1.83, 5.302, 17.898], [0.822, 1.962, 21.596], [4.957, 7.208, 21.885], [1.345, 2.246, 18.057], [3.092, 2.14, 19.243], [7.392, 7.063, 19.309], [8.855, 6.32, 15.163], [0.796, 3.925, 18.47], [1.055, 7.458, 16.194], [6.052, -0.018, 18.43], [2.286, 0.096, 19.027], [10.376, 2.79, 14.216], [5.536, 9.475, 14.941], [6.399, 2.049, 13.047], [8.232, 1.617, 16.234], [4.103, 2.682, 17.681], [8.761, 2.147, 14.648], [5.307, 8.422, 12.538], [10.113, 5.307, 14.459], [1.697, 10.031, 16.3], [10.028, 8.938, 17.906], [0.598, 8.89, 14.008], [1.133, 1.858, 13.561], [7.324, 3.742, 19.507], [7.721, 3.19, 13.493], [7.292, 5.646, 15.588], [7.717, 9.349, 13.372], [6.768, 9.114, 11.849]]}, "run_times": ["melt and quench of 2 cells with the learned potential PET-MAD, 64 runs (165 atoms): 2,256 to 6,742 s each on 4 vCPUs (AMD EPYC, Intel Xeon).", "r²SCAN relaxation, 128 runs (165 atoms): 96 to 715 s each on 16 vCPUs (AMD EPYC, Intel Xeon).", "HSE06 single point, 4 runs (165 atoms): 383 to 537 s each on 16 vCPUs (AMD EPYC)."]}